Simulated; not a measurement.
{"formula": "Cu(IO3)2", "space_group": "P2_1", "property": "orbital make-up of the electronic states", "method": {"name": "r²SCAN, with Löwdin's projections of the states", "program": "our DFT code", "known_error": "In our tests on 61 crystals, our DFT code and VASP agreed within 0.05 eV on a centre and 1 point on a share nine times in ten, but another choice of orbitals often changes a share by 10 to 60% of itself, and typically moves a centre by 0.1 eV, or by 0.3 for an early metal's d and 0.7 for a metal's p."}, "notes": ["Our DFT code projects the states on free atoms' orbitals, made orthogonal by Löwdin's method, and our own script averages over energy, so counts and shares are approximate.", "A shell's centre is the mean energy of the middle 80% of its filled states, over all its element's atoms, and its marks are the means around their 10% and 90% points. Its count includes its share of the bonds, so a formally empty shell has one too.", "What a shell has below the lowest energy that is counted, as in the 2s bands of N, O and F, is left out, so its count can be short.", "Energies are from the valence-band top, and states are counted down to −12 eV. A shell may have gaps between its marks, so its centre is a mean and needn't be a level. Weight in a distant band can pull a mark far out, and the centre too.", "The shares of the highest filled and the lowest empty state are means over any states that are degenerate with them. Those within 0.3 eV can differ, since a flatter band nearby can outweigh that state.", "The rest of the states lies in shells that aren't named, such as most elements' outer s, or in no orbital, as between the atoms. Most metals' empty p shells aren't projected on, so their neighbours' counts and shares take in part of that weight.", "These states are calculated without spin–orbit coupling, which would split I 5p.", "The remaining notes are on the crystal's structure and ground state.", "r²SCAN can choose the wrong magnetic order, or give one to a crystal that really has none."], "caution": "The crystal's structure or ground state is in some doubt; see the notes after the results.", "values": {"filled_shells": {"Cu 3d": {"electrons_per_atom": 9.2, "centre_eV": -1.84, "lower_mark_eV": -4.2, "upper_mark_eV": -0.4}, "I 5p": {"electrons_per_atom": 2.2, "centre_eV": -5.64, "lower_mark_eV": -7.3, "upper_mark_eV": -2.2}, "O 2p": {"electrons_per_atom": 4.9, "centre_eV": -3.08, "lower_mark_eV": -6.4, "upper_mark_eV": -1.0}}, "shares_within_0.3_eV_of_the_valence_band_top_percent": {"Cu 3d": 57, "O 2p": 37, "I 5p": 2, "the rest": 5}, "shares_within_0.3_eV_of_the_conduction_band_bottom_percent": {"Cu 3d": 61, "O 2p": 26, "I 5p": 6, "the rest": 7}, "shares_of_the_highest_filled_state_percent": {"Cu 3d": 63, "O 2p": 31, "I 5p": 1, "the rest": 4}, "shares_of_the_lowest_empty_state_percent": {"Cu 3d": 60, "O 2p": 23, "I 5p": 10, "the rest": 7}}, "structure": {"cell": {"a": 5.598, "b": 5.124, "c": 9.278, "beta": 96.77}, "sites": [["Cu", "2a", 0.2193, 0, 0.2457], ["I", "2a", 0.2573, 0.0842, 0.9018], ["I", "2a", 0.2663, 0.5948, 0.5676], ["O", "2a", 0.0212, 0.7888, 0.6203], ["O", "2a", 0.0893, 0.3176, 0.7761], ["O", "2a", 0.1407, 0.1984, 0.067], ["O", "2a", 0.3477, 0.8019, 0.4189], ["O", "2a", 0.4574, 0.7519, 0.0869], ["O", "2a", 0.4991, 0.725, 0.7052]], "relaxed_in": "r²SCAN", "starting_structure": "a calculated one from the Materials Project"}, "ground_state": {"method": "r²SCAN", "program": "our DFT code", "energy_above_hull_meV_per_atom": 0, "magnetic_order": "antiferromagnetic"}, "notes_on_the_results": {"notes": ["The remaining notes are on the crystal's structure and ground state.", "Without a U, the gap in r²SCAN of a compound with moments on an open d shell can be several times too narrow."]}, "run_times": {"this_property": ["Our DFT code, r²SCAN single point with density of states (36 atoms, 75 k-points, 330-point k-mesh for the density of states, spin-polarised): 3.8 min on 16 vCPUs (AMD EPYC)."]}}